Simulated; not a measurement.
{"formula": "NiI2", "space_group": "R-3m", "property": "relaxed structure and ground state", "method": {"name": "LAK", "program": "VASP 6.6.1", "in_general": "The crystal is relaxed with density functional theory in VASP, a plane-wave PAW code, using LAK, a meta-GGA functional, with spin. DFT starts from a learned potential's guess (PET-MAD or PET-OMat) where that lies near the starting structure, and from the starting structure too where the guess goes far. A few collinear magnetic orders are tried wherever a moment survives, and the relaxation keeps the starting symmetry unless such an order lowers it. All this is at 0 K, for perfectly ordered crystals, without zero-point energy, spin–orbit coupling, a Hubbard U or long-range dispersion forces. VASP gives the energies, forces and stresses, and our own optimiser moves the atoms and the cell, with the stress corrected for the finite cutoff.", "caveats": ["Spin–orbit coupling, which is left out, may narrow this gap. In our tests on 207 iodides, pooled over methods from PBE and r²SCAN to hybrids and G₀W₀, it took 0.2 eV off the gap in the median, and up to 0.5."]}, "values": {"volume_Å3_per_atom": 32.52, "density_g_per_cm3": 5.32, "formation_energy_eV_per_atom": -0.412, "band_gap_eV": 1.62, "least_direct_gap_eV": 1.76, "magnetic_order": "antiferromagnetic", "net_spin_moment_μB_per_formula_unit": 0.0, "largest_atomic_spin_moment_μB": 1.49}, "structure": {"cell": {"a": 4.048, "c": 20.628}, "sites": [["Ni", "3a", 0, 0, 0], ["I", "6c", 0, 0, 0.2574]], "relaxed_in": "LAK", "starting_structure": "a calculated one from the Materials Project", "before_relaxation": {"space_group": "R-3m", "cell": {"a": 3.955, "c": 21.024}, "sites": [["Ni", "3a", 0, 0, 0], ["I", "6c", 0, 0, 0.2605]]}}, "notes_on_the_results": {"notes": ["Relaxed NiI₂: space group R-3m, 3 atoms in the primitive cell, 32.52 Å³ per atom, 5.32 g/cm³", "Neighbours: Ni has 6 I at 2.81 Å [NiI₆ octahedron]. I has 3 Ni at 2.81 Å.", "The strongest bonds, judged by their lengths, form layers, and the shortest contact between those is I–I at 4.41 Å.", "Formation energy: −0.412 eV per atom, from ferromagnetic fcc Ni (space group Fm-3m) and solid I₂ (space group Cmce).", "Magnetism: antiferromagnetic, with no net moment. Spins are parallel out to 7.01 Å, and opposed in all of the Ni–Ni pairs at 7.26 Å and in none at 8.10 Å. The spins form alternating (001) layers, 6.9 Å apart. The moments within atomic spheres, whose radii are about 0.4 of each atom's shortest bond and so grow with it, are Ni ±1.49, I ±0.18 μB.", "This is the lowest state found from six collinear starts. On the structure relaxed from parallel spins, rougher runs with fewer k-points give the states these energies in meV per Ni, by the share of Ni–Ni pairs that are opposed: this order (none at 4.05 Å, none at 7.01 Å and all at 7.26 Å), −6.0; parallel, 0; 2/3 at 4.05 Å, 1/3 at 7.01 Å and 1/3 at 7.26 Å, +15.9; 2/3 at 4.05 Å, 2/3 at 7.01 Å and 1/3 at 7.26 Å, +23. With each relaxed and with the full k-points, this state lies 5.0 meV per Ni below parallel spins. The list leaves out further states, from +30 up.", "Band gap (LAK): 1.62 eV, indirect. The least direct gap is 1.76 eV. That is in the zone of the magnetic cell, which is twice as large as the crystal's primitive cell and folds its bands. Spin–orbit coupling, which is left out, may narrow this gap. In our tests on 207 iodides, pooled over methods from PBE and r²SCAN to hybrids and G₀W₀, it took 0.2 eV off the gap in the median, and up to 0.5."]}, "run_times": {"this_calculation": ["VASP, LAK single point, 11 runs: from 22 s (3 atoms, 49 k-points, light settings) to 17 min (6 atoms, 121 k-points, spin-polarised) on 4 vCPUs (AMD EPYC), summing to 33 min.", "The learned potential PET-OMat, finite-difference Hessian to precondition DFT's relaxation, 4 runs: from 9 s to 13 s (both of those: 3 atoms) on 4 vCPUs (AMD EPYC), summing to 43 s.", "VASP, LAK relaxation, 2 runs (3 atoms, spin-polarised): 3.4 min (49 k-points, 3 steps) and 4.4 min (64 k-points, 6 steps) on 4 vCPUs (AMD EPYC).", "VASP, LAK relaxation, 3 runs (spin-polarised, 3 steps): from 6.4 min to 22 min (both of those: 6 atoms, 121 k-points) on 16 vCPUs, summing to 36 min.", "VASP, LAK single point with band energies (6 atoms, 121 k-points, bands at 103 k-points, spin-polarised): 6.7 min on 16 vCPUs (AMD EPYC).", "Together these used 14 vCPU-hours."]}}